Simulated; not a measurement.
{"formula": "YCrO4", "space_group": "I4_1/a", "property": "infrared spectrum", "method": {"name": "r²SCAN+U (U = 1 eV on Cr), from the harmonic vibrations at Γ and the Born charges, with those charges from Berry phases, and with the electronic permittivity in HSE06", "program": "dft", "known_error": "In our tests of r²SCAN on 200 measured infrared and Raman lines of 41 crystals, half of the frequencies were within 1.6% and nine in ten within 7%, soft ones worst, but no intensity was compared with a measurement; none of those tests was on a magnet."}, "notes": ["In our tests HSE06's electronic permittivity was 5% below the measured one in MnO, and 7 to 25% below PBEsol+U's in four oxides.", "By symmetry, the optical modes are 3Ag + 5Bg + 5Eg, seen in Raman spectra alone; 4Au + 4Eu, seen in infrared spectra alone; and 3Bu, seen in neither.", "Only a few kinds of bond are examined in naming a mode's motion, so it may also stretch others.", "The lines are at their harmonic, transverse frequencies. Stability away from Γ wasn't calculated. Intensities are areas, averaged over directions and for a mole of the formula as it's written. A relative one has the largest as 100, and is null where symmetry forbids the line. Brackets give the direction of the field that is absorbed. Only the main shares of the kinetic energy are given.", "The remaining notes are on the crystal's structure and ground state.", "A real form can lie above another if it is made at high pressure or temperature. DFT can also misrank two forms, as r²SCAN puts rutile above anatase, and hcp Co above bcc.", "r²SCAN+U can choose the wrong magnetic order, or give one to a crystal that really has none."], "caution": "The crystal's structure or ground state is in some doubt; see the notes after the results.", "structure": {"origin_choice": 2, "cell": {"a": 5.002, "c": 11.254}, "sites": [["Y", "4a", 0, 0.25, 0.125], ["Cr", "4b", 0, 0.25, 0.625], ["O", "16f", 0.1428, 0.0069, 0.2976]], "relaxed_in": "r²SCAN+U (U = 1 eV on Cr)", "starting_structure": "a calculated one from the Materials Project"}, "values": {"infrared_active_lines": 8, "strongest_line_cm-1": 759, "its_intensity_km_per_mol": 3048, "total_intensity_km_per_mol": 6449, "highest_polar_longitudinal_frequency_cm-1": 918, "lines": [{"frequency_cm-1": 149, "symmetry": "Eg", "relative_intensity": null, "raman_active": true, "kinetic_energy": "Y 75%"}, {"frequency_cm-1": 149, "symmetry": "Bg", "relative_intensity": null, "raman_active": true, "kinetic_energy": "Cr 43%, Y 43%"}, {"frequency_cm-1": 175, "symmetry": "Eu (⊥ c)", "relative_intensity": 17, "raman_active": false, "kinetic_energy": "O 71%, Y 27%"}, {"frequency_cm-1": 191, "symmetry": "Au (∥ c)", "relative_intensity": 1, "raman_active": false, "kinetic_energy": "Cr 46%, Y 40%"}, {"frequency_cm-1": 194, "symmetry": "Eg", "relative_intensity": null, "raman_active": true, "kinetic_energy": "O 53%, Cr 27%, Y 20%", "motion": "shifts CrO₄ groups"}, {"frequency_cm-1": 209, "symmetry": "Bg", "relative_intensity": null, "raman_active": true, "kinetic_energy": "Y 55%, Cr 23%, O 22%", "motion": "stretches Y–O"}, {"frequency_cm-1": 240, "symmetry": "Ag", "relative_intensity": null, "raman_active": true, "kinetic_energy": "O 100%", "motion": "turns CrO₄ groups"}, {"frequency_cm-1": 243, "symmetry": "Au (∥ c)", "relative_intensity": 20, "raman_active": false, "kinetic_energy": "O 79%, Y 15%", "motion": "bends CrO₄ groups"}, {"frequency_cm-1": 252, "symmetry": "Eu (⊥ c)", "relative_intensity": 16, "raman_active": false, "kinetic_energy": "O 48%, Y 28%, Cr 23%", "motion": "stretches Y–O"}, {"frequency_cm-1": 307, "symmetry": "Bu", "relative_intensity": null, "raman_active": false, "kinetic_energy": "O 100%", "motion": "turns CrO₄ groups"}, {"frequency_cm-1": 320, "symmetry": "Eg", "relative_intensity": null, "raman_active": true, "kinetic_energy": "O 75%, Cr 21%", "motion": "turns CrO₄ groups"}, {"frequency_cm-1": 354, "symmetry": "Ag", "relative_intensity": null, "raman_active": true, "kinetic_energy": "O 100%", "motion": "bends CrO₄ groups"}, {"frequency_cm-1": 356, "symmetry": "Bg", "relative_intensity": null, "raman_active": true, "kinetic_energy": "O 96%", "motion": "bends CrO₄ groups"}, {"frequency_cm-1": 366, "symmetry": "Eu (⊥ c)", "relative_intensity": 11, "raman_active": false, "kinetic_energy": "O 86%", "motion": "bends CrO₄ groups"}, {"frequency_cm-1": 420, "symmetry": "Bg", "relative_intensity": null, "raman_active": true, "kinetic_energy": "O 95%", "motion": "bends CrO₄ groups"}, {"frequency_cm-1": 430, "symmetry": "Eg", "relative_intensity": null, "raman_active": true, "kinetic_energy": "O 90%", "motion": "bends CrO₄ groups"}, {"frequency_cm-1": 458, "symmetry": "Au (∥ c)", "relative_intensity": 7, "raman_active": false, "kinetic_energy": "O 95%", "motion": "bends CrO₄ groups"}, {"frequency_cm-1": 497, "symmetry": "Bu", "relative_intensity": null, "raman_active": false, "kinetic_energy": "O 100%", "motion": "bends CrO₄ groups"}, {"frequency_cm-1": 674, "symmetry": "Au (∥ c)", "relative_intensity": 39, "raman_active": false, "kinetic_energy": "O 80%, Cr 19%", "motion": "stretches Cr–O antisymmetrically"}, {"frequency_cm-1": 757, "symmetry": "Bg", "relative_intensity": null, "raman_active": true, "kinetic_energy": "O 73%, Cr 26%", "motion": "stretches Cr–O antisymmetrically"}, {"frequency_cm-1": 759, "symmetry": "Eu (⊥ c)", "relative_intensity": 100, "raman_active": false, "kinetic_energy": "O 64%, Cr 36%", "motion": "stretches Cr–O antisymmetrically"}, {"frequency_cm-1": 766, "symmetry": "Eg", "relative_intensity": null, "raman_active": true, "kinetic_energy": "O 69%, Cr 31%", "motion": "stretches Cr–O antisymmetrically"}, {"frequency_cm-1": 808, "symmetry": "Bu", "relative_intensity": null, "raman_active": false, "kinetic_energy": "O 100%", "motion": "stretches Cr–O symmetrically"}, {"frequency_cm-1": 832, "symmetry": "Ag", "relative_intensity": null, "raman_active": true, "kinetic_energy": "O 100%", "motion": "stretches Cr–O symmetrically"}]}, "ground_state": {"method": "r²SCAN+U", "program": "dft", "energy_above_hull_meV_per_atom": 10, "magnetic_order": "antiferromagnetic", "kind_of_order_is_decided_in_this_method": false}, "notes_on_the_results": {"notes": ["The Born charges, as means over directions and each element's atoms, are 4.55 for Y, 4.37 for Cr and −2.23 for O. A line's dipole needn't follow from the mean Born charges, since their principal values run from −3.88 to −1.11 for O.", "The remaining notes are on the crystal's structure and ground state.", "The crystal lies 10 meV per atom above another structure of this formula, a measured one (COD 1008143) in space group I4_1/amd.", "The magnetic order is undecided, since the lowest states are too close to rank with confidence.", "The gap depends on the order: in r²SCAN+U and on the same k-points, another state, with a net moment of 1.0 μB per formula unit, has a gap that is 0.28 eV narrower.", "In our tests on oxides of tetravalent or pentavalent Cr, so narrow a gap in r²SCAN with a U was typically a quarter of HSE06's. So it may be several times too narrow, though the only one that we could set against measurement was too wide."]}, "run_times": {"this_property": ["r²SCAN+U finite-difference Γ-point phonons with their ground state (12 atoms, 144 k-points, spin-polarised): 7.4 min on 16 vCPUs (AMD EPYC).", "r²SCAN+U single point with Berry-phase polarisation, 11 runs (12 atoms, 8×8×8 k-mesh, spin-polarised): 45 s to 2.4 min each on 16 vCPUs (AMD EPYC), summing to 19 min.", "HSE06 single point (12 atoms, 75 k-points, spin-polarised): 95 s on 16 vCPUs (AMD EPYC).", "HSE06 DFPT permittivity and Born charges with their ground state (12 atoms, 75 k-points, spin-polarised): 16 min on 32 vCPUs (AMD EPYC).", "Together these used 16 vCPU-hours."]}}